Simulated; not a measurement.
{"formula": "BaMgAu2Ga", "space_group": "I-4m2", "property": "orbital make-up of the electronic states", "method": {"name": "r²SCAN, with Löwdin's projections of the states", "program": "our DFT code", "known_error": "In our tests on 61 crystals, our DFT code and VASP agreed within 0.05 eV on a centre and 1 point on a share nine times in ten, but another choice of orbitals often changes a share by 10 to 60% of itself, and typically moves a centre by 0.1 eV, or by 0.3 for an early metal's d and 0.7 for a metal's p."}, "notes": ["Our DFT code projects the states on free atoms' orbitals, made orthogonal by Löwdin's method, and our own script averages over energy, so counts and shares are approximate.", "A shell's centre is the mean energy of the middle 80% of its filled states, over all its element's atoms, and its marks are the means around their 10% and 90% points. Its count includes its share of the bonds, so a formally empty shell has one too.", "Energies are from the Fermi level, and states are counted down to −12 eV, or −17 for Ba 5p, Ga 4s and Ga 4p. A shell may have gaps between its marks, so its centre is a mean and needn't be a level. Weight in a distant band can pull a mark far out, and the centre too.", "Densities of states are of both spins, and are converged to about 5%, except beside narrow peaks and in dips. Those at the Fermi level are averaged over about 0.1 eV, so beside a steep edge they take in its tail.", "The rest of the states lies in shells that aren't named, such as most elements' outer s, or in no orbital, as between the atoms. Most metals' empty p shells aren't projected on, so their neighbours' counts and shares take in part of that weight.", "The empty d shell of Ba is projected on for the shares, and not for the counts.", "The d shell of Ba is wide enough to take in part of the neighbours' states, so its weight at the Fermi level can be too high.", "These states are calculated without spin–orbit coupling, which would split Au 5d and Ba 5p."], "structure": {"cell": {"a": 4.454, "c": 12.108}, "sites": [["Ba", "2a", 0, 0, 0], ["Mg", "2c", 0, 0.5, 0.25], ["Au", "4e", 0, 0, 0.3763], ["Ga", "2d", 0, 0.5, 0.75]], "relaxed_in": "r²SCAN", "starting_structure": "a calculated one from the Alexandria database"}, "values": {"filled_shells": {"Ba 5p": {"electrons_per_atom": 6.0, "centre_eV": -13.78, "lower_mark_eV": -13.9, "upper_mark_eV": -13.4}, "Au 5d": {"electrons_per_atom": 9.7, "centre_eV": -4.94, "lower_mark_eV": -5.6, "upper_mark_eV": -4.1}, "Ga 4s": {"electrons_per_atom": 1.6, "centre_eV": -6.07, "lower_mark_eV": -8.3, "upper_mark_eV": -1.7}, "Ga 4p": {"electrons_per_atom": 2.8, "centre_eV": -2.86, "lower_mark_eV": -6.0, "upper_mark_eV": -0.3}}, "states_at_the_fermi_level_per_eV_per_atom": 0.47, "mean_states_per_eV_per_atom_in_ranges_from_the_fermi_level": {"−1.5 to 0 eV": 0.41, "−0.3 to 0 eV": 0.4, "0 to 0.3 eV": 0.65, "0 to 1.5 eV": 0.47}, "shares_at_the_fermi_level_percent": {"Ga 4p": 36, "Ba 5d": 26, "Au 5d": 7, "Ga 4s": 3, "the rest": 29}, "states_at_the_fermi_level_per_eV_per_atom_of_its_element": {"Ba 5d": 0.61, "Au 5d": 0.08, "Ga 4s": 0.061, "Ga 4p": 0.85}}, "ground_state": {"method": "r²SCAN", "program": "our DFT code", "energy_above_hull_meV_per_atom": 47, "magnetic_order": "none"}, "notes_on_the_results": {"notes": ["Within 1.5 eV of the Fermi level the density of states, per eV and atom and averaged over about 0.1 eV, is highest (0.72) at +0.25 eV. It stays above half of that from −1.28 to +1.03 eV. Within 1.5 eV of the Fermi level it is lowest (0.19) at the lower end of that range."]}, "run_times": {"this_property": ["Our DFT code, r²SCAN single point with density of states, 2 runs (5 atoms, 9×9×9 k-mesh, 16×16×16 k-mesh for the density of states): 26 s each on 16 vCPUs.", "Of these, the runs added for the analysis of the shells (methods run: r²SCAN) used 6.9 vCPU-minutes.", "Of these, the runs added for the analysis of the Fermi level (methods run: r²SCAN) used 6.9 vCPU-minutes.", "A calculation may also rest on runs that weren't added for it."]}}